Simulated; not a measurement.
{"material": "amorphous La₂Si₂O₇ on 3C-SiC", "family": "amorphous insulators on silicon, germanium and other cubic channels", "design": {"channel": "3C-SiC", "host": "La", "guest": "Si", "share": 0.5, "nitrogen": 0}, "what": "one periodic stack of amorphous La₂Si₂O₇ and 3C-SiC(001), with two interfaces", "formula": "La14C60O69Si84", "method": "A stack is periodic, with two abrupt interfaces on 3C-SiC(001), and has no native oxide, interlayer, hydrogen or fixed charge. Both of the channel's faces end in Si. The insulator has just enough extra anions to take the electrons of the faces' cut bonds. The insulator was melted and quenched between the faces by the learned potential PET-MAD, with every mass set to 25 u, under restraints that keep the channel whole, its back bonds free of anions, the anions apart and the film unpolarised. Then r²SCAN relaxed it for up to about eight steps at one k-point, with the channel's inner planes held, and lined up the two sides by the potentials at their atoms. The insulator's edges are medians over 6 cells of the glass alone, which PET-MAD quenched and r²SCAN relaxed. They are from PBE0 with 1/ε∞ of exact exchange, in one snapshot of PET-MAD's zero-point and 300 K vibrations. The channel's edges are HSE06's at r²SCAN's lattice, with the valence edge raised as spin–orbit coupling raises r²SCAN's. The code is our DFT code, but for the channel's lattice and spin–orbit shift and the glass's ε∞, which are VASP's.", "check_against_measurements": {"summary": "This method failed its check, against internal photoemission from one group on 12 channels and photoemission from seven groups on silicon. Between channels, a change in the insulator's conduction edge over the channel's valence edge was 0.68 eV off (root mean square), where 0.5 was allowed and predicting no change gives 0.70. A change of insulator was 0.69 eV off for electrons, against 0.64, and 0.87 for holes, against 0.92. Without silica, both were about twice as far off as predicting no change. Against internal photoemission, the conduction edges of insulators other than silica lay 0.5 eV too low on silicon, on average, and 0.5 eV too high on germanium. Barriers for holes were 0.7 eV too high on average, and Al₂O₃'s and HfO₂'s on silicon 0.9 to 2.3 eV too high. Nine of the alloy channels weren't compared, SiGe among them. The channel's gap, which the barrier for electrons subtracts, is unchecked, as are the density, the permittivity and the bonds.", "properties": {}}, "caveats": ["The potential feels no long-range field, and it sets where the ions near the interface end up, and so the interface's dipole. Melting eight pairs again in r²SCAN moved their mean barriers by up to 0.7 eV, and the standard errors leave that out.", "A stack has a gap if r²SCAN gives it over 0.3 eV at its one k-point. The others are averaged in, and the mean is unsound if they are the majority.", "By our own rule, a cell is partly crystallised if its cations' strongest Bragg peak is over half a perfect crystal's. Glassy ones have 0.15 to 0.4 of it, and some lie between.", "The hybrid's gaps of these glasses can miss those of real films by about 2 eV either way. Silica's is 9.9 eV against a measured 8.9 (Afanas'ev and Stesmans, 2000)."], "against_photoemission": "This very pair wasn't compared. In the check's SiO₂ on 3C-SiC, the insulator's conduction edge over the channel's valence edge is within 0.1 eV of one group's measured value, and the barrier for holes is 1.09 eV above what follows from that group's gap of the insulator. This design may miss by another amount.", "this_stack": {"electron_barrier_ev": 3.271, "hole_barrier_ev": 1.261, "r2scan_gap_at_one_k_point_ev": 2.449}, "mean_of_all_stacks": {"electron_barrier_ev": 3.373, "hole_barrier_ev": 1.16, "percent_with_a_gap": 100.0}, "partly_crystallised": false, "strongest_bragg_peak_of_the_cations": 0.316, "mean_atom_of_the_channel_faces": {"bonds_to_insulator_anions": 2.0, "bonds_to_insulator_cations": 0.0, "bonds_along_the_face": 0.0, "share_with_under_four_bonds": 0.0}, "largest_force_left_ev_angstrom": 0.059, "quench_ps": 13.8, "structure_from_learned_potential": {"lattice_angstrom": [[8.708, 4.354, 0.0], [-4.354, 8.708, 0.0], [0.0, 0.0, 29.822]], "sites_fractional": [["Si", 0.9824, 0.9952, 0.4338], ["Si", 0.2685, 0.0885, 0.4432], ["Si", 0.1992, 0.4012, 0.4364], ["Si", 0.4837, 0.4939, 0.4317], ["Si", 0.4134, 0.8042, 0.4339], ["Si", 0.698, 0.9002, 0.4358], ["Si", 0.6296, 0.211, 0.4385], ["Si", 0.9151, 0.3053, 0.434], ["Si", 0.7661, 0.5841, 0.4392], ["Si", 0.1271, 0.7164, 0.4419], ["C", 0.2495, 0.2455, 0.4039], ["C", 0.3484, 0.956, 0.403], ["C", 0.4484, 0.6503, 0.3984], ["C", 0.5518, 0.3458, 0.4004], ["C", 0.6518, 0.054, 0.4018], ["C", 0.7483, 0.7444, 0.4031], ["C", 0.8473, 0.4528, 0.4012], ["C", 0.9488, 0.1506, 0.3991], ["C", 0.0496, 0.8458, 0.4017], ["C", 0.1494, 0.5566, 0.4039], ["Si", 0.1011, 0.1989, 0.3644], ["Si", 0.1995, 0.9007, 0.3648], ["Si", 0.2972, 0.6013, 0.364], ["Si", 0.3994, 0.2946, 0.3654], ["Si", 0.499, 0.0049, 0.3657], ["Si", 0.6002, 0.699, 0.3638], ["Si", 0.7, 0.3996, 0.3636], ["Si", 0.7994, 0.1008, 0.3636], ["Si", 0.8999, 0.7948, 0.3656], ["Si", 0.9993, 0.5049, 0.3657], ["C", 0.15, 0.05, 0.3285], ["C", 0.45, 0.15, 0.3285], ["C", 0.35, 0.45, 0.3285], ["C", 0.65, 0.55, 0.3285], ["C", 0.55, 0.85, 0.3285], ["C", 0.85, 0.95, 0.3285], ["C", 0.75, 0.25, 0.3285], ["C", 0.05, 0.35, 0.3285], ["C", 0.95, 0.65, 0.3285], ["C", 0.25, 0.75, 0.3285], ["Si", 0.0, 0.0, 0.292], ["Si", 0.3, 0.1, 0.292], ["Si", 0.2, 0.4, 0.292], ["Si", 0.5, 0.5, 0.292], ["Si", 0.4, 0.8, 0.292], ["Si", 0.7, 0.9, 0.292], ["Si", 0.6, 0.2, 0.292], ["Si", 0.9, 0.3, 0.292], ["Si", 0.8, 0.6, 0.292], ["Si", 0.1, 0.7, 0.292], ["C", 0.25, 0.25, 0.2555], ["C", 0.35, 0.95, 0.2555], ["C", 0.45, 0.65, 0.2555], ["C", 0.55, 0.35, 0.2555], ["C", 0.65, 0.05, 0.2555], ["C", 0.75, 0.75, 0.2555], ["C", 0.85, 0.45, 0.2555], ["C", 0.95, 0.15, 0.2555], ["C", 0.05, 0.85, 0.2555], ["C", 0.15, 0.55, 0.2555], ["Si", 0.1, 0.2, 0.219], ["Si", 0.2, 0.9, 0.219], ["Si", 0.3, 0.6, 0.219], ["Si", 0.4, 0.3, 0.219], ["Si", 0.5, 1.0, 0.219], ["Si", 0.6, 0.7, 0.219], ["Si", 0.7, 0.4, 0.219], ["Si", 0.8, 0.1, 0.219], ["Si", 0.9, 0.8, 0.219], ["Si", 1.0, 0.5, 0.219], ["C", 0.15, 0.05, 0.1825], ["C", 0.45, 0.15, 0.1825], ["C", 0.35, 0.45, 0.1825], ["C", 0.65, 0.55, 0.1825], ["C", 0.55, 0.85, 0.1825], ["C", 0.85, 0.95, 0.1825], ["C", 0.75, 0.25, 0.1825], ["C", 0.05, 0.35, 0.1825], ["C", 0.95, 0.65, 0.1825], ["C", 0.25, 0.75, 0.1825], ["Si", 0.0, 0.0, 0.146], ["Si", 0.3, 0.1, 0.146], ["Si", 0.2, 0.4, 0.146], ["Si", 0.5, 0.5, 0.146], ["Si", 0.4, 0.8, 0.146], ["Si", 0.7, 0.9, 0.146], ["Si", 0.6, 0.2, 0.146], ["Si", 0.9, 0.3, 0.146], ["Si", 0.8, 0.6, 0.146], ["Si", 0.1, 0.7, 0.146], ["C", 0.25, 0.25, 0.1095], ["C", 0.35, 0.95, 0.1095], ["C", 0.45, 0.65, 0.1095], ["C", 0.55, 0.35, 0.1095], ["C", 0.65, 0.05, 0.1095], ["C", 0.75, 0.75, 0.1095], ["C", 0.85, 0.45, 0.1095], ["C", 0.95, 0.15, 0.1095], ["C", 0.05, 0.85, 0.1095], ["C", 0.15, 0.55, 0.1095], ["Si", 0.1005, 0.203, 0.0746], ["Si", 0.1997, 0.8986, 0.0746], ["Si", 0.2996, 0.5989, 0.0704], ["Si", 0.4012, 0.3008, 0.0737], ["Si", 0.4991, 0.9994, 0.0749], ["Si", 0.5966, 0.6977, 0.071], ["Si", 0.7024, 0.403, 0.0709], ["Si", 0.8001, 0.1034, 0.0756], ["Si", 0.8989, 0.7973, 0.0725], ["Si", 0.9999, 0.5016, 0.0693], ["C", 0.1507, 0.051, 0.0407], ["C", 0.4533, 0.1488, 0.0394], ["C", 0.3534, 0.4443, 0.033], ["C", 0.6469, 0.5512, 0.0293], ["C", 0.5433, 0.8521, 0.0366], ["C", 0.8465, 0.9538, 0.0409], ["C", 0.7579, 0.2488, 0.037], ["C", 0.0557, 0.3471, 0.0346], ["C", 0.9462, 0.6525, 0.0281], ["C", 0.2447, 0.7548, 0.0345], ["Si", 0.9972, 0.0063, 0.0088], ["Si", 0.3013, 0.0994, 0.0057], ["Si", 0.2107, 0.3739, 0.9968], ["Si", 0.507, 0.4632, 0.9931], ["Si", 0.3886, 0.8242, 0.9991], ["Si", 0.695, 0.9143, 0.0054], ["Si", 0.6076, 0.1882, 0.0044], ["Si", 0.9104, 0.2838, 0.9987], ["Si", 0.7794, 0.6297, 0.9885], ["Si", 0.0935, 0.7335, 0.9943], ["Si", 0.302, 0.1445, 0.5446], ["O", 0.7173, 0.3476, 0.6514], ["O", 0.1997, 0.1864, 0.7128], ["O", 0.0524, 0.4315, 0.7087], ["O", 0.2529, 0.2255, 0.9749], ["Si", 0.648, 0.8287, 0.5872], ["O", 0.1293, 0.8026, 0.5695], ["O", 0.9409, 0.6067, 0.5642], ["La", 0.9552, 0.5052, 0.8956], ["Si", 0.0832, 0.6705, 0.5402], ["O", 0.0452, 0.7226, 0.4891], ["Si", 0.776, 0.7743, 0.6821], ["La", 0.9247, 0.45, 0.64], ["O", 0.0142, 0.2605, 0.775], ["O", 0.5539, 0.851, 0.4615], ["O", 0.6525, 0.0504, 0.9762], ["O", 0.1172, 0.3016, 0.6236], ["O", 0.0555, 0.0316, 0.6106], ["Si", 0.9008, 0.8275, 0.8106], ["O", 0.7142, 0.7493, 0.5429], ["La", 0.137, 0.9314, 0.7257], ["O", 0.0546, 0.3533, 0.4617], ["O", 0.8998, 0.3778, 0.9564], ["O", 0.3177, 0.611, 0.8818], ["Si", 0.1826, 0.9209, 0.6033], ["La", 0.9399, 0.0053, 0.8956], ["O", 0.7638, 0.5804, 0.9366], ["Si", 0.0572, 0.269, 0.721], ["O", 0.0266, 0.7731, 0.7767], ["O", 0.4953, 0.4406, 0.6962], ["O", 0.8933, 0.9931, 0.814], ["O", 0.2368, 0.2181, 0.8259], ["Si", 0.5767, 0.033, 0.8611], ["O", 0.3452, 0.9698, 0.9758], ["O", 0.3042, 0.0116, 0.5787], ["La", 0.4101, 0.6774, 0.6734], ["O", 0.2295, 0.8626, 0.6509], ["O", 0.7809, 0.473, 0.8377], ["La", 0.3461, 0.2882, 0.6557], ["La", 0.5841, 0.6309, 0.8748], ["O", 0.4532, 0.5082, 0.9437], ["O", 0.4205, 0.0806, 0.8738], ["La", 0.2403, 0.696, 0.8156], ["O", 0.1984, 0.5571, 0.538], ["O", 0.1415, 0.1948, 0.5449], ["O", 0.4103, 0.2564, 0.5655], ["Si", 0.7895, 0.6004, 0.5384], ["O", 0.7634, 0.8045, 0.6272], ["O", 0.6181, 0.7946, 0.6991], ["O", 0.7816, 0.2594, 0.4636], ["O", 0.7435, 0.7918, 0.9734], ["O", 0.2813, 0.755, 0.4631], ["O", 0.7242, 0.3634, 0.7425], ["O", 0.5917, 0.8673, 0.8628], ["O", 0.9375, 0.7648, 0.8601], ["Si", 0.6277, 0.3388, 0.699], ["O", 0.5068, 0.7464, 0.598], ["O", 0.8385, 0.6236, 0.69], ["O", 0.7665, 0.7524, 0.7885], ["O", 0.9528, 0.1317, 0.9756], ["O", 0.8422, 0.5798, 0.4868], ["La", 0.7711, 0.2276, 0.8129], ["Si", 0.3007, 0.5994, 0.9354], ["O", 0.1162, 0.0397, 0.4617], ["O", 0.145, 0.6853, 0.9451], ["O", 0.8765, 0.8985, 0.6979], ["La", 0.6649, 0.2239, 0.5491], ["O", 0.9842, 0.2591, 0.861], ["O", 0.694, 0.4771, 0.5563], ["O", 0.4001, 0.7317, 0.9554], ["La", 0.4196, 0.5423, 0.5562], ["La", 0.5395, 0.8606, 0.7745], ["O", 0.0324, 0.8823, 0.9746], ["O", 0.3472, 0.4476, 0.4623], ["O", 0.8882, 0.2249, 0.5857], ["O", 0.6471, 0.9956, 0.5821], ["O", 0.5698, 0.18, 0.6919], ["O", 0.5685, 0.3174, 0.9739], ["O", 0.8409, 0.9509, 0.4618], ["O", 0.7071, 0.1145, 0.882], ["O", 0.3053, 0.7722, 0.735], ["Si", 0.2785, 0.0619, 0.8448], ["O", 0.6129, 0.5428, 0.4619], ["O", 0.2016, 0.4595, 0.9506], ["Si", 0.0953, 0.3029, 0.8231], ["O", 0.1561, 0.0032, 0.8753], ["O", 0.471, 0.6648, 0.8076], ["La", 0.88, 0.5438, 0.7675], ["O", 0.5538, 0.1945, 0.4847], ["O", 0.3327, 0.1011, 0.493], ["La", 0.7737, 0.0797, 0.6557], ["O", 0.1, 0.4703, 0.8201], ["O", 0.298, 0.9565, 0.8021], ["O", 0.9379, 0.1921, 0.693], ["O", 0.5891, 0.0756, 0.8069], ["Si", 0.0498, 0.1898, 0.5905], ["O", 0.3448, 0.5046, 0.6233]]}, "structure_after_r2scan": {"lattice_angstrom": [[8.708, 4.354, 0.0], [-4.354, 8.708, 0.0], [0.0, 0.0, 29.822]], "sites_fractional": [["Si", 0.9841, 0.9954, 0.4344], ["Si", 0.2705, 0.0869, 0.4435], ["Si", 0.1999, 0.4009, 0.437], ["Si", 0.4855, 0.4944, 0.4323], ["Si", 0.4139, 0.8046, 0.4344], ["Si", 0.6992, 0.8999, 0.4362], ["Si", 0.6289, 0.2111, 0.439], ["Si", 0.9152, 0.3048, 0.4344], ["Si", 0.7682, 0.5835, 0.4394], ["Si", 0.1278, 0.7162, 0.442], ["C", 0.2505, 0.245, 0.4044], ["C", 0.349, 0.9555, 0.403], ["C", 0.4491, 0.6505, 0.3988], ["C", 0.5524, 0.3461, 0.4006], ["C", 0.6522, 0.054, 0.4022], ["C", 0.7491, 0.744, 0.4034], ["C", 0.8479, 0.4521, 0.4012], ["C", 0.9494, 0.1503, 0.3994], ["C", 0.0501, 0.8461, 0.402], ["C", 0.1502, 0.5564, 0.4042], ["Si", 0.1015, 0.1987, 0.3648], ["Si", 0.1999, 0.9007, 0.3651], ["Si", 0.2979, 0.6016, 0.3644], ["Si", 0.3999, 0.2947, 0.3658], ["Si", 0.4994, 0.0048, 0.3659], ["Si", 0.6006, 0.6989, 0.3641], ["Si", 0.7003, 0.3996, 0.3638], ["Si", 0.7998, 0.101, 0.364], ["Si", 0.9004, 0.795, 0.3658], ["Si", 0.9997, 0.5047, 0.3659], ["C", 0.15, 0.05, 0.3285], ["C", 0.45, 0.15, 0.3285], ["C", 0.35, 0.45, 0.3285], ["C", 0.65, 0.55, 0.3285], ["C", 0.55, 0.85, 0.3285], ["C", 0.85, 0.95, 0.3285], ["C", 0.75, 0.25, 0.3285], ["C", 0.05, 0.35, 0.3285], ["C", 0.95, 0.65, 0.3285], ["C", 0.25, 0.75, 0.3285], ["Si", 0.0, 0.0, 0.292], ["Si", 0.3, 0.1, 0.292], ["Si", 0.2, 0.4, 0.292], ["Si", 0.5, 0.5, 0.292], ["Si", 0.4, 0.8, 0.292], ["Si", 0.7, 0.9, 0.292], ["Si", 0.6, 0.2, 0.292], ["Si", 0.9, 0.3, 0.292], ["Si", 0.8, 0.6, 0.292], ["Si", 0.1, 0.7, 0.292], ["C", 0.25, 0.25, 0.2555], ["C", 0.35, 0.95, 0.2555], ["C", 0.45, 0.65, 0.2555], ["C", 0.55, 0.35, 0.2555], ["C", 0.65, 0.05, 0.2555], ["C", 0.75, 0.75, 0.2555], ["C", 0.85, 0.45, 0.2555], ["C", 0.95, 0.15, 0.2555], ["C", 0.05, 0.85, 0.2555], ["C", 0.15, 0.55, 0.2555], ["Si", 0.1, 0.2, 0.219], ["Si", 0.2, 0.9, 0.219], ["Si", 0.3, 0.6, 0.219], ["Si", 0.4, 0.3, 0.219], ["Si", 0.5, 1.0, 0.219], ["Si", 0.6, 0.7, 0.219], ["Si", 0.7, 0.4, 0.219], ["Si", 0.8, 0.1, 0.219], ["Si", 0.9, 0.8, 0.219], ["Si", 1.0, 0.5, 0.219], ["C", 0.15, 0.05, 0.1825], ["C", 0.45, 0.15, 0.1825], ["C", 0.35, 0.45, 0.1825], ["C", 0.65, 0.55, 0.1825], ["C", 0.55, 0.85, 0.1825], ["C", 0.85, 0.95, 0.1825], ["C", 0.75, 0.25, 0.1825], ["C", 0.05, 0.35, 0.1825], ["C", 0.95, 0.65, 0.1825], ["C", 0.25, 0.75, 0.1825], ["Si", 0.0, 0.0, 0.146], ["Si", 0.3, 0.1, 0.146], ["Si", 0.2, 0.4, 0.146], ["Si", 0.5, 0.5, 0.146], ["Si", 0.4, 0.8, 0.146], ["Si", 0.7, 0.9, 0.146], ["Si", 0.6, 0.2, 0.146], ["Si", 0.9, 0.3, 0.146], ["Si", 0.8, 0.6, 0.146], ["Si", 0.1, 0.7, 0.146], ["C", 0.25, 0.25, 0.1095], ["C", 0.35, 0.95, 0.1095], ["C", 0.45, 0.65, 0.1095], ["C", 0.55, 0.35, 0.1095], ["C", 0.65, 0.05, 0.1095], ["C", 0.75, 0.75, 0.1095], ["C", 0.85, 0.45, 0.1095], ["C", 0.95, 0.15, 0.1095], ["C", 0.05, 0.85, 0.1095], ["C", 0.15, 0.55, 0.1095], ["Si", 0.1007, 0.2026, 0.0745], ["Si", 0.1993, 0.8987, 0.0748], ["Si", 0.2997, 0.5989, 0.0706], ["Si", 0.4011, 0.3009, 0.0734], ["Si", 0.499, 0.9994, 0.0749], ["Si", 0.5975, 0.6971, 0.0708], ["Si", 0.7024, 0.4026, 0.0707], ["Si", 0.8004, 0.1028, 0.0756], ["Si", 0.8992, 0.7967, 0.0723], ["Si", 0.0001, 0.5011, 0.0692], ["C", 0.1503, 0.0504, 0.0411], ["C", 0.4525, 0.1484, 0.0399], ["C", 0.3533, 0.4452, 0.0334], ["C", 0.6478, 0.5506, 0.0295], ["C", 0.5438, 0.852, 0.0376], ["C", 0.8465, 0.9534, 0.0414], ["C", 0.7577, 0.2477, 0.0376], ["C", 0.0558, 0.3465, 0.0352], ["C", 0.9471, 0.6513, 0.0287], ["C", 0.2445, 0.7548, 0.0358], ["Si", 0.9967, 0.0059, 0.0091], ["Si", 0.3011, 0.098, 0.0061], ["Si", 0.2105, 0.3741, 0.9973], ["Si", 0.5073, 0.4645, 0.9934], ["Si", 0.3893, 0.8228, 0.0009], ["Si", 0.695, 0.9129, 0.0061], ["Si", 0.607, 0.1876, 0.0052], ["Si", 0.91, 0.2834, 0.9994], ["Si", 0.7823, 0.6269, 0.9885], ["Si", 0.0949, 0.7315, 0.9955], ["Si", 0.3104, 0.1385, 0.5446], ["O", 0.7447, 0.3317, 0.6541], ["O", 0.2162, 0.1827, 0.7147], ["O", 0.0479, 0.4125, 0.7081], ["O", 0.2527, 0.2251, 0.9761], ["Si", 0.6515, 0.8223, 0.5862], ["O", 0.1408, 0.7922, 0.5696], ["O", 0.9439, 0.6065, 0.5641], ["La", 0.9626, 0.4978, 0.8951], ["Si", 0.0871, 0.6654, 0.5395], ["O", 0.0468, 0.7217, 0.4894], ["Si", 0.7812, 0.7599, 0.6807], ["La", 0.9375, 0.449, 0.6371], ["O", 0.0262, 0.2509, 0.7769], ["O", 0.5547, 0.8519, 0.4618], ["O", 0.6513, 0.0493, 0.9777], ["O", 0.1217, 0.2856, 0.6259], ["O", 0.0578, 0.0217, 0.608], ["Si", 0.9125, 0.8134, 0.8104], ["O", 0.7168, 0.7452, 0.5415], ["La", 0.1357, 0.9232, 0.7249], ["O", 0.055, 0.3528, 0.4619], ["O", 0.8992, 0.3825, 0.9587], ["O", 0.3195, 0.615, 0.8826], ["Si", 0.1885, 0.9142, 0.6028], ["La", 0.9552, 0.9921, 0.8958], ["O", 0.7698, 0.5827, 0.936], ["Si", 0.0665, 0.2527, 0.7224], ["O", 0.0352, 0.7576, 0.7757], ["O", 0.5122, 0.4304, 0.6939], ["O", 0.9108, 0.9792, 0.8138], ["O", 0.2487, 0.2027, 0.8276], ["Si", 0.589, 0.0173, 0.8618], ["O", 0.3452, 0.9668, 0.9772], ["O", 0.3104, 0.0063, 0.579], ["La", 0.4171, 0.6718, 0.6727], ["O", 0.2326, 0.8587, 0.6511], ["O", 0.7906, 0.4588, 0.8382], ["La", 0.357, 0.2768, 0.657], ["La", 0.5911, 0.6158, 0.8741], ["O", 0.4556, 0.5045, 0.9431], ["O", 0.4357, 0.0701, 0.8756], ["La", 0.2493, 0.6777, 0.813], ["O", 0.1971, 0.5467, 0.5371], ["O", 0.1516, 0.193, 0.5449], ["O", 0.4187, 0.2493, 0.5662], ["Si", 0.7929, 0.5969, 0.538], ["O", 0.766, 0.7909, 0.626], ["O", 0.6254, 0.7835, 0.6991], ["O", 0.7821, 0.2583, 0.464], ["O", 0.7437, 0.789, 0.9752], ["O", 0.2818, 0.7556, 0.4635], ["O", 0.7306, 0.3454, 0.7441], ["O", 0.5994, 0.8514, 0.8636], ["O", 0.951, 0.7508, 0.8599], ["Si", 0.642, 0.3258, 0.6985], ["O", 0.5094, 0.741, 0.5967], ["O", 0.8411, 0.6084, 0.6891], ["O", 0.7759, 0.7404, 0.7894], ["O", 0.9524, 0.1317, 0.9763], ["O", 0.8457, 0.5747, 0.4868], ["La", 0.784, 0.2117, 0.8137], ["Si", 0.3037, 0.5988, 0.9357], ["O", 0.1177, 0.0401, 0.4625], ["O", 0.1485, 0.684, 0.9466], ["O", 0.8865, 0.8796, 0.6961], ["La", 0.6738, 0.218, 0.5485], ["O", 0.9955, 0.2455, 0.8628], ["O", 0.7009, 0.4731, 0.5575], ["O", 0.403, 0.7236, 0.9592], ["La", 0.4189, 0.5318, 0.5565], ["La", 0.5471, 0.8464, 0.7752], ["O", 0.0325, 0.8798, 0.9759], ["O", 0.3486, 0.4473, 0.4625], ["O", 0.8965, 0.2196, 0.5842], ["O", 0.6546, 0.9894, 0.5824], ["O", 0.5805, 0.169, 0.6893], ["O", 0.5687, 0.3175, 0.9755], ["O", 0.8422, 0.9505, 0.4623], ["O", 0.7205, 0.0964, 0.8829], ["O", 0.3124, 0.7635, 0.7344], ["Si", 0.2923, 0.0478, 0.8474], ["O", 0.6148, 0.5432, 0.4625], ["O", 0.2042, 0.4587, 0.9509], ["Si", 0.1077, 0.2887, 0.8248], ["O", 0.1727, 0.9956, 0.8802], ["O", 0.482, 0.6462, 0.8069], ["La", 0.8843, 0.5288, 0.767], ["O", 0.5542, 0.1969, 0.4855], ["O", 0.3383, 0.0923, 0.4931], ["La", 0.7899, 0.0676, 0.6554], ["O", 0.1136, 0.4565, 0.8227], ["O", 0.3101, 0.9378, 0.8062], ["O", 0.9574, 0.1485, 0.7003], ["O", 0.6018, 0.0595, 0.8076], ["Si", 0.057, 0.1819, 0.5896], ["O", 0.3466, 0.4965, 0.624]]}, "definitions": "The barrier for holes is the channel's valence edge less the insulator's, and that for electrons is the insulator's conduction edge less the channel's. By our own rule, the glass's valence edge passes over one filled level for every 20 anions, which in oxides usually puts it 0.2 to 0.7 eV under the highest, and with nitrogen can put it further. Its conduction edge passes over up to as many empty levels that are spread over fewer than ten atoms.", "run_times": ["r²SCAN and HSE06 on the channel's crystal in our DFT code (8 atoms): 9 s on 16 vCPUs (AMD EPYC).", "melt, quench and vibrations of the glass with PET-MAD, 6 runs (99 atoms): 2,179 to 2,580 s each on 4 vCPUs (AMD EPYC).", "r²SCAN relaxation of the glass in our DFT code, 6 runs (99 atoms): 121 to 336 s each on 16 vCPUs (AMD EPYC, Intel Xeon).", "levels of the glass in our DFT code, once with HSE06 and twice with dielectric-dependent PBE0, 6 runs (99 atoms): 197 to 767 s each on 16 vCPUs (AMD EPYC, Intel Xeon).", "melt and quench of the insulator on the channel with PET-MAD, 10 runs (227 atoms): 1,191 to 1,538 s each on 16 vCPUs (AMD EPYC, Intel Xeon).", "r²SCAN relaxation of the stack in our DFT code, 10 runs (227 atoms): 80 to 244 s each on 16 vCPUs (AMD EPYC, Intel Xeon)."]}